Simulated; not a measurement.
{"material": "amorphous Ti₀.₆Al₀.₄O₁.₈ on monolayer MoS₂", "family": "amorphous insulators on monolayer channels", "design": {"channel": "MoS2", "host": "Ti", "guest": "Al", "share": 0.4, "nitrogen": 0}, "what": "band alignment of amorphous Ti₀.₆Al₀.₄O₁.₈ and monolayer MoS₂, as the mean of 16 stacks", "method": "A stack is periodic, with one perfect trigonal prismatic sheet of 12 formula units between the two faces of a film of the insulator. The film was melted and quenched alone by the learned potential PET-MAD, with every mass set to 25 u, and four hydrogens on each face, which extra anions balance (two H₂O in an oxide). Restraints kept it within 21 Å, the anions apart, and each hydrogen on an anion near its face. That potential, with D3's dispersion, laid the sheet on the film and set the stack's height. Then r²SCAN+rVV10 relaxed its atoms for up to about eight steps at Γ, and r²SCAN at one other k-point lined up the sheet and the film's middle by the potentials at their atoms. The insulator's edges are medians over 6 cells of the glass alone, which PET-MAD quenched and r²SCAN relaxed. They are from PBE0 with 1/ε∞ of exact exchange, in one snapshot of PET-MAD's zero-point and 300 K vibrations. The sheet is cut from the 2H crystal, as r²SCAN+rVV10 relaxes that. Its edges are the free sheet's in HSE06, each moved as spin–orbit coupling moves r²SCAN's. The code is our DFT code, but for the crystal, the spin–orbit shifts and the glass's ε∞, which are VASP's. The optical permittivity is from r²SCAN in VASP.", "check_against_measurements": {"summary": "This method failed its check, against 20 barriers for holes by photoemission on MoS₂ and WS₂ of one or more layers. A change of insulator was 1.31 eV off (root mean square), where 0.5 was allowed and predicting no change gives 1.28. The values were 1.0 eV off, and the worst, one each of TiO₂ and ZnO, 2.5 eV. Three changes of channel on silica were 0.95 eV off, against 0.57. Six conduction edges by internal photoemission were from 0.4 eV too low to 1.4 eV too high. These figures are from before hydrogen was tethered to the anions in the melt. The channel's gap, which the barrier for electrons subtracts, is unchecked, as are the density, the permittivity and the bonds.", "properties": {}}, "caveats": ["The barriers rest on the dipoles of the film's faces, which the potential and the assumed amount of hydrogen set, and the standard errors leave that out. The potential feels no long-range field, and nothing keeps a film unpolarised. So a stack's barriers are for the film's middle, between faces whose own can differ by 2 eV. An insulator that is grown on a sheet may meet it quite differently, and its screening of the sheet's gap isn't included.", "A stack has a gap if r²SCAN gives it over 0.3 eV at its one k-point. The others are averaged in, and the mean is unsound if they are the majority.", "By our own rule, a cell is partly crystallised if its cations' strongest Bragg peak is over half a perfect crystal's. Glassy ones have 0.15 to 0.4 of it, and some lie between.", "The hybrid's gaps of these glasses can miss those of real films by about 2 eV either way. Silica's is 9.9 eV against a measured 8.9 (Afanas'ev and Stesmans, 2000).", "The quick quench leaves defects in some films, such as molecules of water, or silicon with under four anions."], "against_photoemission": "This very pair wasn't compared. In the check's TiO₂ on monolayer MoS₂, the barrier for holes is within 0.1 eV of one group's measured value. In the check's TiO₂ on multilayer MoS₂, the barrier for holes is 2.49 eV above one group's measured value. Those two groups' measurements conflict by about 2.5 eV, once the calculated change with thickness is allowed for. This design may miss by another amount.", "percent_of_stacks_with_a_gap": 100.0, "channel_gap_ev": 2.088, "values": {"electron_barrier_ev": 0.74, "hole_barrier_ev": 2.517, "insulator_gap_ev": 5.345, "density_g_cm3": 3.137, "optical_permittivity": 3.793}, "standard_errors_of_sampling": {"electron_barrier_ev": 0.114, "hole_barrier_ev": 0.131, "insulator_gap_ev": 0.164, "density_g_cm3": 0.068, "optical_permittivity": 0.108}, "standard_deviation_between_stacks_ev": 0.342, "with_the_glass_edges_from": {"r2scan": {"electron_barrier_ev": -0.115, "hole_barrier_ev": 1.392}, "hse06": {"electron_barrier_ev": 0.388, "hole_barrier_ev": 2.118}, "dielectric_dependent_pbe0_at_rest": {"electron_barrier_ev": 0.825, "hole_barrier_ev": 2.614}}, "partly_crystallised_but_counted_with_the_rest": {"stacks": "0 of 16", "cells_of_the_glass": "0 of 6"}, "estimate_for_four_sheets": {"how": "No such stack was calculated. Four free sheets' edges are placed by the potentials at their outermost sheet's atoms, in the monolayer's line-up. They are from a 6×6 k-mesh, which can widen the gap by about 0.1 eV.", "electron_barrier_ev": 0.748, "hole_barrier_ev": 3.057, "channel_gap_ev": 1.541}, "definitions": "The barrier for holes is the channel's valence edge less the insulator's, and that for electrons is the insulator's conduction edge less the channel's. By our own rule, the glass's valence edge passes over one filled level for every 20 anions, which in oxides usually puts it 0.2 to 0.7 eV under the highest, and with nitrogen can put it further. Its conduction edge passes over up to as many empty levels that are spread over fewer than ten atoms.", "run_times": ["r²SCAN and HSE06 on the channel in our DFT code, 2 runs (3 to 12 atoms): 8 to 30 s each on 16 vCPUs (AMD EPYC, Intel Xeon).", "melt, quench and vibrations of the glass with PET-MAD, 6 runs (112 atoms): 2,667 to 2,996 s each on 4 vCPUs (AMD EPYC).", "r²SCAN relaxation of the glass in our DFT code, 6 runs (112 atoms): 187 to 575 s each on 16 vCPUs (AMD EPYC, Intel Xeon).", "levels of the glass in our DFT code, once with HSE06 and twice with dielectric-dependent PBE0, 6 runs (112 atoms): 313 to 1,207 s each on 16 vCPUs (AMD EPYC, Intel Xeon).", "melt and quench of the film with PET-MAD, 16 runs (138 atoms): 1,746 to 2,521 s each on 4 vCPUs (AMD EPYC).", "relaxation of the sheet on the film with PET-MAD and D3, 16 runs (174 atoms): 382 to 803 s each on 4 vCPUs (AMD EPYC).", "r²SCAN+rVV10 relaxation of the stack in our DFT code, 16 runs (174 atoms): 87 to 188 s each on 16 vCPUs (AMD EPYC, Intel Xeon)."]}